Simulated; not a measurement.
{"formula": "Cu3TiSe4", "space_group": "P-43m", "property": "electric field gradients and quadrupole couplings", "method": {"name": "r²SCAN", "program": "dft", "known_error": "In our tests on 74 crystals, 83 quadrupole couplings of various elements lay typically 10% from the measured ones, and within 25% four times in five, though small ones can be far off."}, "notes": ["The gradients are for atoms at rest. Vzz is the tensor's principal value of largest size. A coupling is the size of eQVzz/h, for the isotope's tabulated quadrupole moment Q (Stone, IAEA, INDC(NDS)-0833, 2021)."], "caution": "Some of these results are doubtful; see the notes after them.", "values": {"sites": {"Cu": {"Vzz_1e21_V_per_m2": -0.68, "asymmetry": 0.0, "Vzz_axis": "along ⟨100⟩", "isotope": "63Cu", "quadrupole_coupling_size_MHz": 3.63, "highest_NQR_line_MHz": 1.82}, "Ti": {"Vzz_1e21_V_per_m2": 0.0}, "Se": {"Vzz_1e21_V_per_m2": -13.5, "asymmetry": 0.0}}}, "structure": {"cell": {"a": 5.629}, "sites": [["Cu", "3c", 0, 0.5, 0.5], ["Ti", "1b", 0.5, 0.5, 0.5], ["Se", "4e", 0.2525, 0.2525, 0.2525]], "relaxed_in": "r²SCAN", "starting_structure": "a calculated one, made by putting other elements into a structure from the Materials Project or the Crystallography Open Database and relaxing it with the learned potential PET-OMat"}, "ground_state": {"method": "r²SCAN", "program": "dft", "energy_above_hull_meV_per_atom": 0, "magnetic_order": "none"}, "notes_on_the_results": {"notes": ["Among the atoms of Cu, Vzz lies along 3 different directions.", "By Löwdin's projections, Cu's d orbitals hold 9.70 electrons, and dxy + dx²−y² − (dxz + dyz)/2 − dz² is +0.04, with z along the axis of Vzz. These counts move charge from anions to cations, so they compare only between sites with like neighbours, and to about 0.03 electron. A positive imbalance makes Vzz more positive, but uneven p orbitals, which aren't counted, often outweigh it.", "At Se, a coarser mesh of k-points may change the gradient by up to a quarter, or by 0.04 × 10²¹ V/m² where it is small."]}, "run_times": {"this_property": ["r²SCAN single point with electric field gradients, 2 runs (8 atoms): 26 s (1,024 k-points) and 41 s (2,916 k-points) on 4 vCPUs (AMD EPYC).", "r²SCAN single point (8 atoms, 500 k-points): 18 s on 4 vCPUs (Intel Xeon).", "Together these used 5.7 vCPU-minutes."]}}